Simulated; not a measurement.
{"formula": "Sr3SnO", "space_group": "Pm-3m", "property": "point defect", "of": {"defect": "interstitial Sr"}, "method": {"name": "r²SCAN+rVV10 supercell at one k-point, searched from several starting structures in PBEsol, corrected for its size, and set against HSE06's band edges", "program": "VASP 6.6.1, with our DFT code for the band edges and the permittivity, and pydefect 0.10.1 for the correction", "known_error": "This sort of defect wasn't checked systematically, but donors' levels deeper than 0.1 eV were 0.4 eV from measured ones on average, and anion vacancies' 0.6 eV; formation energies were 0.5 eV off for Schottky and Frenkel pairs, nearly all in halides, and a like calculation of neutral oxygen vacancies was 0.8 eV off; those tests had no host whose gap r²SCAN closes."}, "notes": ["O₂ is taken as no richer than at 1000 K and 1 bar, and all else is at 0 K.", "The values leave out spin–orbit coupling."], "caution": "Some of these results are doubtful; see the notes after them.", "values": {"host_band_gap_eV": 0.16, "stable_charges": [2, 1, 0], "further_charges_may_be_stable": true, "transition_levels": [{"charges": "+2/+1", "above_valence_band_eV": 0.15, "below_conduction_band_eV": 0.0, "kind": "shallow donor"}, {"charges": "+1/0", "above_valence_band_eV": 0.16, "below_conduction_band_eV": 0.0, "kind": "shallow donor"}], "formation_energy_with_fermi_level_at_valence_band_top_eV": {"+2": 4.63, "+1": 4.79, "0": 4.95}, "formation_energy_with_fermi_level_in_mid_gap_eV": 4.79, "growth_for_these_energies": {"favours_the_defect": "most", "chemical_potentials_from_elements_at_0_K_eV": {"Sr": 0.0}, "in_equilibrium_with": ["elemental Sr"]}, "opposite_growth": {"chemical_potentials_from_elements_at_0_K_eV": {"Sr": -1.0}, "in_equilibrium_with": ["solid SrO from the Materials Project", "solid SrSn from the Materials Project"], "adds_to_formation_energy_eV": 1.0}}, "structure": {"cell": {"a": 5.121}, "sites": [["Sr", "3c", 0, 0.5, 0.5], ["Sn", "1a", 0, 0, 0], ["O", "1b", 0.5, 0.5, 0.5]], "relaxed_in": "r²SCAN+rVV10", "starting_structure": "a calculated one from the Materials Project"}, "ground_state": {"method": "r²SCAN+rVV10", "program": "our DFT code", "energy_above_hull_meV_per_atom": 0, "magnetic_order": "none"}, "notes_on_the_results": {"notes": ["Charges from +2 to 0 were calculated, in a supercell of 50 atoms whose images lie 11.5 Å apart. There, at one mean-value k-point, away from Γ, VASP relaxed eight defect structures with PBEsol, and then, with r²SCAN+rVV10, the best at each charge that the defect held. A relaxation stops, often at its first step in the second functional, once it is predicted to gain under 4 meV more in the first or 8 meV in the second, and that gain is counted. One that runs out of steps may have up to 50 meV left. The size correction (after Kumagai and Oba) uses a static permittivity of 47, from our DFT code's perturbation theory with r²SCAN. That functional gives this crystal next to no gap, so the permittivity is a rough one, from a coarse k-mesh that avoids the points of high symmetry.", "Aligned by the mean electrostatic potential, HSE06's valence-band top lies 0.12 eV below r²SCAN+rVV10's, and its conduction-band bottom 0.04 eV above r²SCAN+rVV10's, whose gap is 0.00 eV with the supercell's settings. Since its bands meet or nearly do, r²SCAN+rVV10's edges needn't be the same states as HSE06's, so whatever rests on them is rough. Unless it is said below, a deep level stays put while those edges move, so its depth changes by that edge's shift.", "The level (+2/+1) is shallow: no deeper state of its electron was found by a search that began in PBEsol, and a hydrogen-like model with a calculated band mass of 0.13 free-electron masses binds it by under 0.01 eV. The level (+1/0) is shallow: no deeper state of its electron was found by a search that began in PBEsol, and a hydrogen-like model with a calculated band mass of 0.13 free-electron masses binds it by under 0.01 eV.", "At a charge of +2, it has 2 O at 2.53 to 2.58 Å, 1 Sr at 2.76 Å and 2 Sn at 3.04 to 3.10 Å, and one Sr atom has moved 1.4 Å away from it.", "No run was made at a negative charge, since the search stops where PBEsol shows no level of the defect's own for more electrons, so such a state isn't ruled out.", "Only its likeliest places were calculated, so a lower one may have been missed. With so narrow a gap in r²SCAN the bands are far from parabolic, so the band mass is rough, and so is a shallow level's depth. Only the nearest neighbours are listed, so longer bonds may be left out.", "The remaining notes are on the crystal's structure and ground state.", "The ground state's bands, in r²SCAN+rVV10, touch or overlap only slightly, and that functional can close a real gap."]}, "run_times": {"this_property": ["Our DFT code, r²SCAN single point, 2 runs (5 atoms): 6 s (5×5×5 k-mesh) and 9 s (686 k-points) on 4 vCPUs (AMD EPYC).", "Our DFT code, r²SCAN single point with band energies, 4 runs (5 atoms): from 5 s (128 k-points, bands at 4 k-points) to 22 s (500 k-points, bands at 204 k-points) on 4 vCPUs (AMD EPYC), summing to 47 s.", "Our DFT code, HSE06 single point (5 atoms, 108 k-points): 8 s on 16 vCPUs (AMD EPYC).", "Our DFT code, HSE06 single point with band energies, 3 runs (5 atoms, 108 k-points, bands at 2 k-points): 16 to 23 s each on 16 vCPUs (AMD EPYC), summing to 59 s.", "Our DFT code, r²SCAN DFPT permittivity and Born charges with their ground state (5 atoms, 54 k-points): 31 s on 4 vCPUs (AMD EPYC).", "Our DFT code, r²SCAN DFPT Γ-point phonons with their ground state (5 atoms, 54 k-points): 1.8 min on 4 vCPUs (AMD EPYC).", "pydefect, finite-size charge corrections, 7 runs: 2 to 4 s each on 4 vCPUs (Intel Xeon), summing to 19 s.", "Its runs, timed or not, include those on the perfect crystal, and any on an element, but not those behind its hull of competing phases."]}}